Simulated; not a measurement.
{"formula": "Ba2LaV3O11", "space_group": "P2_1/c", "property": "refractive index and optical absorption", "method": {"name": "r²SCAN by independent particles, moved to HSE06's gap, without excitons, local fields, phonons or spin–orbit coupling", "program": "dft", "known_error": "In our tests on 54 crystals with direct gaps over 1.2 eV, it missed the refractive index measured below the gap by 3% on average, while Abbe numbers were about a quarter too high, and absorption near the edge was often only half the measured."}, "notes": ["r²SCAN misplaces the f levels of La, so the transitions from or to them are unreliable.", "The onsets share the error of HSE06's gap. In our tests on 35 oxides of early transition metals to which it gave over 4 eV, HSE06's gap was always wider than the measured one, mostly an edge of absorption, by 1.0 eV on average.", "Coordinates of k are in the reciprocal axes of the conventional cell.", "The remaining notes are on the crystal's structure and ground state.", "In our tests on thirteen oxides of pentavalent V, the gap in r²SCAN was from 13% narrower than the measured one to 30% wider, and more often wider."], "structure": {"cell": {"a": 12.465, "b": 7.796, "c": 11.313, "beta": 103.1}, "sites": [["Ba", "4e", 0.0535, 0.2469, 0.3887], ["Ba", "4e", 0.2624, 0.7269, 0.9403], ["La", "4e", 0.4984, -0.0002, 0.2093], ["V", "4e", 0.1802, 0.0205, 0.1714], ["V", "4e", 0.1833, 0.0199, 0.6702], ["V", "4e", 0.4011, 0.2462, 0.4754], ["O", "4e", 0.1075, 0.5575, 0.7671], ["O", "4e", 0.1113, 0.5608, 0.0389], ["O", "4e", 0.1217, 0.5529, 0.5334], ["O", "4e", 0.126, 0.5553, 0.2792], ["O", "4e", 0.1657, 0.2497, 0.6667], ["O", "4e", 0.282, 0.14, 0.4459], ["O", "4e", 0.3105, 0.5574, 0.7137], ["O", "4e", 0.3142, 0.555, 0.193], ["O", "4e", 0.3834, 0.0365, 0.972], ["O", "4e", 0.4804, 0.2088, 0.3698], ["O", "4e", 0.4817, 0.2082, 0.6199]], "relaxed_in": "r²SCAN", "starting_structure": "a calculated one from the Materials Project"}, "values": {"refractive_index_at_long_wavelengths": 1.96, "electronic_permittivity": 3.83, "refractive_index_at_589_nm": 2.0, "refractive_index_at_589_nm_by_polarisation": {"along b": 1.96, "along c": 2.01, "perpendicular to the bc plane": 2.03}, "birefringence_at_long_wavelengths": 0.06, "birefringence_at_589_nm": 0.065, "abbe_number": 30, "onset_of_direct_absorption_at_1_per_μm_eV": 5.17, "onset_above_band_gap_eV": 0.04, "onset_of_direct_absorption_at_10_per_μm_eV": 5.27, "direct_absorption_at_589_nm_per_μm": 0, "efficiency_of_an_ideal_solar_cell_0.5_μm_thick_by_direct_absorption_percent": 0.0}, "ground_state": {"method": "r²SCAN", "program": "dft", "energy_above_hull_meV_per_atom": 6, "magnetic_order": "none"}, "notes_on_the_results": {"notes": ["Every transition is moved up by 1.21 eV, which makes the least direct gap 5.15 eV, as in HSE06. That is also its band gap, to within 0.02 eV.", "The transition across r²SCAN's least direct gap, at the zone-boundary point k = (0, 0.5, 0), is forbidden or nearly so: its Kane energy 2|p|²/m is under 0.01 eV. The first transition at that point whose mean Kane energy is 1 eV or more lies 0.20 eV higher.", "The polarisations' onsets lie close together: their spread, from where one reaches 1 per μm to where all do, is 0.04 eV.", "Up to 12 eV, the mean ε₂, smoothed by 0.1 eV, has peaks of 4.7 at 6.1 eV, 5.4 at 8.5 eV and 5.0 at 9.8 eV."]}, "run_times": {"this_property": ["HSE06 single point with band energies (68 atoms, 9 k-points, bands at 8 k-points): 1.9 min on 32 vCPUs (AMD EPYC).", "r²SCAN single point with independent-particle optics (68 atoms, 18 k-points, 639 bands, k·p interpolation between the k-points): 2.4 min on 16 vCPUs (AMD EPYC).", "r²SCAN single point with independent-particle optics (68 atoms, 18 k-points, 1 k-point for the optics, 270 empty bands): 59 s on 16 vCPUs (AMD EPYC).", "Together these used 1.9 vCPU-hours."]}}